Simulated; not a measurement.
{"formula": "La2Au4InAl3", "space_group": "P-4m2", "property": "optical response and colour of a metal", "method": {"name": "r²SCAN", "program": "dft", "known_error": "In our tests on 21 metals, its reflectance near 633 nm missed the measured one by 4 percentage points in the median, but by 19 to 28 in copper, TiN and AuAl₂, and in an earlier test by 38 in VN."}, "notes": ["The spectrum is that of independent particles, without local fields or spin–orbit coupling. The free electrons' damping isn't calculated, but taken as 0.1 eV. The transitions between bands are smeared by 0.1 eV, and their lifetimes, which would smooth peaks and dips, are left out.", "A reflectance is a flat surface's at normal incidence, and the colour is that of its mirror reflection in daylight. They and ε are means over polarisations. The film is free-standing and has that mean ε, and the sunlight is AM1.5G. The sphere is far smaller than the wavelength, and a value for a range is a mean over photon energy. The dip is the lowest clear local minimum from 390 to 750 nm, and its place is only rough.", "r²SCAN puts the filled d bands of Au too high, so any transitions from them begin too low, in a true metal by some tenths of an eV. r²SCAN misplaces the f levels of La, so the transitions from or to them are unreliable.", "The lowest plasmon is taken as the first energy at which ε₁ rises through zero with an ε₂ under 2, or under 5 if that zero is sharp. The strongest peak of energy loss can lie far higher. Over 8 eV ε₁ often grazes zero, so the plasmon can be many eV wide, and another zero could have counted. Its energy hasn't been tested against measurement."], "values": {"unscreened_plasma_energy_of_free_electrons_eV": 4.86, "least_unscreened_plasma_energy_over_polarisations_eV": 3.66, "polarisation_of_plasmon_and_onset": "across c", "lowest_plasmon_eV": 11.61, "interband_onset_eV": null, "reflectance_percent": {"450 nm": 46, "550 nm": 58, "633 nm": 55, "650 nm": 56}, "permittivity_at_633_nm": {"ε1": -4.4, "ε2": 17}, "dip_in_reflectance": {"wavelength_nm": 400, "reflectance_percent": 35}, "interband_ε2": {"0.5 eV": 63, "0.75 eV": 34, "1 eV": 25, "1.25 eV": 23, "1.5 eV": 16, "2 eV": 16, "3 eV": 7.6, "5 eV": 7.9}, "plasmonic_quality_−ε1/ε2_at_633_nm": 0.26, "colour_CIELAB": {"L*": 80, "a*": -5, "b*": 11, "C*": 12}, "sunlight_absorbed_by_an_opaque_piece_percent": 39, "daylight_through_a_10_nm_film_percent": 30, "width_of_hyperbolic_range_eV": 0.0, "absorption_of_a_small_sphere_in_water_um2_per_um3": {"400 to 700 nm": 24, "700 to 1350 nm": 6.4}, "mean_interband_ε2_from_800_to_2500_nm": 29}, "structure": {"cell": {"a": 4.501, "c": 10.677}, "sites": [["La", "2g", 0, 0.5, 0.244], ["Au", "1a", 0, 0, 0], ["Au", "1b", 0.5, 0.5, 0], ["Au", "2g", 0, 0.5, 0.6437], ["In", "1c", 0.5, 0.5, 0.5], ["Al", "1d", 0, 0, 0.5], ["Al", "2g", 0, 0.5, 0.8786]], "relaxed_in": "r²SCAN", "starting_structure": "a calculated one from the Alexandria database"}, "ground_state": {"method": "r²SCAN", "program": "dft", "energy_above_hull_meV_per_atom": 20, "magnetic_order": "none"}, "notes_on_the_results": {"notes": ["The free electrons' plasma energy is 4.86 eV (5.4 across c and 3.7 along c). The plasmon is given for light polarised across c, where the crystal conducts best. That polarisation's ε₁ first rises through zero at 3.01 eV, but with an ε₂ of 7.3 that is too damped to count as a plasmon. The lowest zero that is sharp, or has little loss, is the plasmon at 11.61 eV.", "Up to 8 eV, the mean ε₂ of the transitions between bands has a local peak of 11 at 4.0 eV. For light polarised across c, the ε₂ of the transitions between bands is already over 1 at 0.3 eV, the lowest energy that is looked at, so no onset is given. A clear window, in which it stays under 1 just above the plasmon, is looked for only where the plasmon lies under 5 eV.", "At 633 nm, by axis, ε is −5.7 + 21i across c and −2.0 + 9.7i along c. Depending on the polarisation, it reflects 60% across c and 47% along c, a contrast of 13 points.", "Between 0.5 and 5 eV, a small sphere of it in water absorbs with its most prominent peak at 2.85 eV, where its cross-section for each volume is 36 μm² per μm³ and ε is −1.9 + 7.6i for the polarisation that absorbs most. By 5 eV that cross-section has risen further, to 71. The sphere's plasmon needs ε₁ near −3.5 and a small ε₂.", "From 4.01 eV to 4.92 eV, ε₁ is negative for one polarisation and positive for another, and that is the widest of several such stretches. But to count as hyperbolic it has to be larger in size than ε₂ in both, and no such range is 0.05 eV wide. Within that stretch it comes nearest at 4.80 eV, where ε is −2.7 + 7.1i across c and 0.63 + 9.8i along c."]}, "run_times": {"this_property": ["r²SCAN single point with independent-particle optics (10 atoms, 294 k-points, 147-point k-mesh for the optics, 149 bands, k·p interpolation between the k-points): 2.0 min on 4 vCPUs (AMD EPYC)."]}}